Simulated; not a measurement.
{"formula": "In4GeSb2Te", "space_group": "I-42m", "property": "surface energy and band edges", "of": {"face": "(0 0 1)", "termination": "half a plane of Sb, with 2 In at 1.64 Å beneath it as cut"}, "method": {"name": "r²SCAN+rVV10 on a slab, with HSE06 for the band edges that are marked so", "program": "dft", "known_error": "In our tests on ten faces, ionisation energies were on average 0.4 eV off in HSE06 and 0.8 in r²SCAN, and up to 1.1 and 1.7 too low (MgO), and seven faces' affinities 0.3 and 0.4 eV off on average, and up to 0.9 and 1.2; the surface energy is untested."}, "notes": ["The cut leaves half of one plane on each side, and a face that ends in a whole plane can have very different values.", "The cut breaks 9.6 In–Sb (2.82 Å) bonds per nm², for the two new faces together.", "The slab is bare and stoichiometric. A learned potential (PET-OMat) chose its cut and starting positions, from which r²SCAN+rVV10 relaxed it, with its middle held. A reconstruction may have been missed.", "The remaining notes are on the crystal's structure and ground state.", "Without spin–orbit coupling, a narrow gap in r²SCAN+rVV10 of a compound of Sb, Te, Hg or Tl can be too wide as well as too narrow.", "With spin–orbit coupling a gap in r²SCAN+rVV10 is usually too narrow, so it needn't be nearer the real one than the gap without."], "caution": "Some of these results are doubtful; see the notes after them.", "structure": {"cell": {"a": 6.442, "c": 12.903}, "sites": [["In", "8i", 0.2283, 0.2283, 0.1225], ["Ge", "2a", 0, 0, 0], ["Sb", "4d", 0, 0.5, 0.25], ["Te", "2b", 0, 0, 0.5]], "relaxed_in": "r²SCAN+rVV10", "starting_structure": "a calculated one from the Materials Project", "slab": {"atoms": 48, "thickness_A": 19.4, "surface_cell": {"a": 6.44, "b": 12.88, "gamma": 90.0}}}, "values": {"surface_energy_J_per_m2": 0.69, "ionisation_energy_eV": 4.83, "electron_affinity_eV": 4.69, "ionisation_energy_hse06_eV": 4.94, "electron_affinity_hse06_eV": 4.55, "gap_at_face_eV": 0.14, "tensile_surface_stress_averaged_over_directions_N_per_m": 0.9, "outer_atoms_move_out_from_slab_middle_A": {"Sb": 0.09}}, "ground_state": {"method": "r²SCAN+rVV10", "program": "dft", "energy_above_hull_meV_per_atom": 6, "magnetic_order": "none"}, "notes_on_the_results": {"notes": ["Relaxing forms new Sb–Sb bonds of 2.89 Å.", "It moves In atoms by up to 1.6 Å, so the values are of a face that has rearranged, and may no longer end as it was cut.", "The values leave out spin–orbit coupling, which takes the crystal's gap from 0.14 to 0.00 eV, and can move both band edges. If it inverts the bands, the real face may have states that cross the gap.", "Another cut of this face gives 0.68 J/m², as the mean of its two sides."]}, "run_times": {"this_property": ["The learned potential PET-OMat, first guess at the structure, which DFT may not use (8 atoms): 12 s on 4 vCPUs (Intel Xeon).", "The learned potential PET-OMat, screening and relaxations of candidate slabs, 3 runs (at most 128 atoms): from 37 s (1 face) to 11 min (13 faces) on 16 vCPUs (Intel Xeon), summing to 13 min.", "r²SCAN+rVV10 single point, 22 runs: from 19 s (16 atoms, 25 k-points, cell with vacuum) to 1.8 min (40 atoms, 49 k-points, cell with vacuum) on 16 vCPUs (AMD EPYC), summing to 18 min.", "r²SCAN+rVV10 single point, 4 runs: from 20 s (8 atoms, 128 k-points) to 48 s (16 atoms, 60 k-points) on 4 vCPUs (AMD EPYC), summing to 1.9 min.", "r²SCAN+rVV10 relaxation in a fixed cell, 8 runs (cell with vacuum): from 26 s (16 atoms, 16 k-points, 5 steps) to 3.8 min (32 atoms, 8 k-points, 20 steps) on 16 vCPUs (AMD EPYC), summing to 15 min.", "r²SCAN+rVV10 single point with band energies, 4 runs (cell with vacuum): from 59 s (24 atoms, 25 k-points, bands at 13 k-points) to 3.2 min (64 atoms, 10 k-points, bands at 14 k-points) on 16 vCPUs (AMD EPYC), summing to 8.5 min.", "r²SCAN+rVV10 single point with band energies (8 atoms, 75 k-points, bands at 1 k-point): 12 s on 4 vCPUs (AMD EPYC).", "HSE06 single point with band energies, 3 runs (8 atoms, 75 k-points): from 45 s (bands at 3 k-points) to 46 s (bands at 2 k-points) on 16 vCPUs (AMD EPYC), summing to 2.3 min.", "HSE06 single point, 3 runs (cell with vacuum): from 5.2 min (16 atoms, 9 k-points) to 38 min (32 atoms, 6 k-points) on 16 vCPUs (AMD EPYC), summing to 56 min.", "HSE06 single point (48 atoms, 6 k-points, cell with vacuum): 2.5 h on 32 vCPUs (AMD EPYC).", "Together these used 110 vCPU-hours.", "These runs were for 6 cuts of its faces together."]}}